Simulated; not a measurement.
{"formula": "Ba7B4Se13", "space_group": "C2/c", "property": "band gap", "method": {"name": "HSE06, without phonons or spin–orbit coupling, but for the values that name the coupling", "program": "dft", "known_error": "In our tests on 150 semiconductors to which it gave 1 to 4 eV, HSE06 missed the measured gap by 0.3 eV on average, and was up to about 1 eV too narrow in ionic ones."}, "notes": ["HSE06's band edges were sought on its k-mesh, at points where the ground state's bands lie at or near their edges, and where its own levels pointed to a narrower gap. So a place that symmetry doesn't fix is usually taken from those bands, and is only rough.", "In our tests on 16 gaps under 4 eV, HSE06 with the coupling was 0.2 eV narrower than measured on average, and it can be 1 eV narrower in an ionic crystal.", "Coordinates of k are in the reciprocal axes of the conventional cell."], "values": {"band_gap_eV": 2.87, "gap_type": "indirect", "valence_top_at": "Γ", "conduction_bottom_at": "near k = (0.33, 1, 0)", "least_direct_gap_eV": 2.93, "least_direct_gap_at": "near k = (0.2, 0.9, 0.09)", "band_gap_with_spin_orbit_eV": 2.81}, "structure": {"cell": {"a": 10.5, "b": 25.007, "c": 10.506, "beta": 90.13}, "sites": [["Ba", "4e", 0, 0.0035, 0.25], ["Ba", "4e", 0, 0.5063, 0.25], ["Ba", "4e", 0, 0.8329, 0.25], ["Ba", "8f", 0.1066, 0.3282, 0.0291], ["Ba", "8f", 0.2211, 0.1739, 0.3567], ["B", "8f", 0.0996, 0.1162, 0.0683], ["B", "8f", 0.1795, 0.3879, 0.3503], ["Se", "4e", 0, 0.7055, 0.25], ["Se", "8f", 0.0502, 0.0805, 0.5008], ["Se", "8f", 0.0968, 0.1954, 0.0627], ["Se", "8f", 0.0976, 0.4255, 0.4906], ["Se", "8f", 0.1861, 0.3083, 0.346], ["Se", "8f", 0.2401, 0.0784, 0.1502], ["Se", "8f", 0.2451, 0.424, 0.2]], "relaxed_in": "r²SCAN+rVV10", "starting_structure": "a measured one from the Crystallography Open Database"}, "ground_state": {"method": "r²SCAN+rVV10", "program": "dft", "energy_above_hull_meV_per_atom": 0, "band_gap_eV": 2.33, "magnetic_order": "none"}, "notes_on_the_results": {"notes": ["The gap with spin–orbit coupling is HSE06's, less the 0.06 eV that the coupling takes from the gap in r²SCAN on this structure."]}, "run_times": {"this_property": ["HSE06 single point with band energies (48 atoms, 6 k-points, bands at 2 k-points): 77 s on 32 vCPUs (AMD EPYC).", "r²SCAN single point, 2 runs (48 atoms): 17 s (12 k-points) and 35 s (36 k-points) on 16 vCPUs (AMD EPYC).", "r²SCAN single point with band energies, 4 runs (48 atoms, 12 k-points): from 29 s (bands at 15 k-points) to 53 s (bands at 31 k-points) on 16 vCPUs (AMD EPYC), summing to 2.8 min.", "r²SCAN+SOC single point with band energies (48 atoms, 12 k-points, with a search for the band edges over many further k-points): 1.9 min on 16 vCPUs (AMD EPYC).", "Together these used 2.2 vCPU-hours.", "Of these, the runs added for a study of the band edges with spin–orbit coupling (methods run: r²SCAN, r²SCAN+SOC) used 90 vCPU-minutes.", "A calculation may also rest on runs that weren't added for it."]}}